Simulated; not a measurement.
{"subject": "A step of wet etching: the Ge–H bond of GeH(SiH₃)(OH)–H, attacked in water by OH⁻, with 3 further water molecules", "context": "The cluster is a free molecule that stands for one site of SiGe, with no lattice to hold it. The etchant is met in TMAH, KOH and ammonia baths. Clusters and etchants are crossed systematically, so this needn't be a workable etch, and one step's rate isn't a film's etch rate.", "cluster_smiles": "[OH][GeH:1]([SiH3])[H:2]", "etchant_smiles": "[OH-:3]", "numbered_atoms": "1 is the centre, 2 leaves it, and 3 or an atom like it attacks. Protons on N, O, S and halogens are free to move, so the names are of the starting forms.", "total_charge": -1, "method": {"search": "A learned potential (OrbMol-v2), with a correction for the solvent that we fitted to DFT, searched at random for the complexes, intermediates and saddles, with protons passing directly or by way of the other molecules. It kept only paths on which the named etchant breaks the named bond, though a water may bind the centre too, and which leave the cluster's other bonds whole. So an attack by another of the molecules, on another bond or on a capping group may be faster. Most of that search ran on a quicker network that we taught to copy the potential, which then refined the lowest. All structures are closed shells, so no path by way of radicals, or of the solid's own electrons and holes, was searched.", "structures_and_vibrations": "B3LYP-D4 in PySCF, in a C-PCM continuum of water with SMD's radii (but at least 2 Å for metals), then converged the lowest candidates, followed each saddle downhill to both its ends by relaxations in short steps, and gave the vibrations, by differences of its forces. Its basis is def2-SVP on H to F, and def2-TZVP on heavier atoms without the main groups' f functions, with diffuse functions on N, chalcogens and halogens. Every structure, vibration and energy here is from DFT or beyond. ", "energies": "Final energies are single points by PySCF, in the def2-TZVPD basis with density fitting, in SMD's continuum of water at 25 °C, with SMD18's radii for Br and I and at least 2 Å for each metal. Elements past Kr have def2's scalar-relativistic core potentials, and there is no other relativity, no spin–orbit coupling and no counterpoise correction. The second continuum is C-PCM, with 1.2 times the van der Waals radii (1.32 Å for H, and at least 2.4 Å for metals) and no surface tensions. The values in a vacuum are on the same structures. There most ions with two or more negative charges don't bind their last electrons, which only the basis holds in. CCSD(T) is a composite estimate of its basis limit in a vacuum, with ωB97M-V's solvation energy added: Hartree–Fock in quadruple zeta, MP2's correlation extrapolated from triple and quadruple zeta (both by PySCF), and Psi4's DLPNO-CCSD(T) less its local MP2 in triple zeta, with its normal cut-offs, but for a tight one on pairs and looser ones on triples. The bases are jun-cc-pV(n+d)Z for H, B to F and Al to Cl, cc-pwCVnZ for the d block, and aug-cc-pwCVnZ less its highest diffuse shell for the heavier p block, with core potentials from Cu on. The d block's outer cores and the heavier p block's d shells are correlated, and other cores are frozen. On 14 small reactions of ours, the local approximation was 0.014 eV (0.6% of their mean size) from canonical CCSD(T) on average, and at most 0.04 eV (3%), and bound every complex a little too weakly.", "charges_and_bond_orders": "Charges, Wiberg's bond orders (both in intrinsic atomic orbitals) and frontier levels are ωB97M-V's in SMD. Atoms are numbered by their lines in that point's own structure, and angles are in degrees.", "free_energies": "A free energy adds to each method's energy the zero-point and thermal terms of a rigid rotor and harmonic oscillator, with Grimme's free-rotor entropy for soft modes, at 1 mol/L. Each state is the lowest arrangement that was found for it, with no symmetry number or entropy of conformers, so values are for one bond. Changes of conformer and of hydrogen bonds, the moves of protons away from an intermediate's centre or within the reactants' and products' complexes, and a metal's uptake of water are all taken to be fast.", "barriers_and_rates": "The barrier is the largest rise in free energy along the path, from the separate reactants, their complex, or any intermediate that is reached before that rise's top. B3LYP-D4, with estimated thermal terms, judges which minima off the path are so reached. But where such a minimum seemed deep enough to raise the barrier, and its way in lay within about 30 kJ/mol of that top, ωB97M-V at 25 °C settles it for all methods. Every method's barrier is along the path that is lowest by ωB97M-V, which needn't be its own lowest. Rates are Eyring's, with no tunnelling or recrossing. The continuum is that of pure water at 25 °C at every temperature, which is a rough stand-in for a hot or concentrated bath, and its own entropy is counted in the energy. Bringing molecules together costs a gas's entropy here, so a barrier from the separate reactants probably grows too fast with temperature, by roughly 15 kJ/mol in 100 K, and these rates give no reliable activation energy."}, "known_errors": "These calculations missed their check against measurements, in every method. On 31 measured rates of molecules in water, ωB97M-V's barriers are 13 kJ/mol (17%) off on average, which is over a hundredfold in rate. It orders 49 of 53 clearly different pairs of molecules' rates rightly, but its differences are about as far off as the measured ones are large. Against 19 etch rates of Si, Ge and their compounds, each taken as one site's barrier, it's 27 kJ/mol (30%) off, and orders only 16 of 21 clear pairs rightly, so it doesn't predict selectivities. Its 22 activation energies are 30 kJ/mol (51%) too low on average. No molecule tested an oxidation, fluoride's attack on Si, or any bond of Si or Ge but Si–O, and nothing tested HfO₂, ZrO₂, a low-k film or any III–V compound but AlN. For bonds of Ge, ωB97M-V rightly makes SiGe slower than Si in TMAH, but with a barrier 40 kJ/mol (46%) too high. That of Ge in H₂O₂ is 57 (83%) too high, which wrongly makes it slower than Si there, though it really etches far faster. Water's own path also runs in such a bath, so a barrier above water's doesn't mean that this etchant slows the step. In our own tests, three new searches in place of the one, with an earlier and less thorough way of following them up, moved 102 barriers by 4 kJ/mol (6%) on average, 13 of them by over 10, and by at most 26. Converging and vibrating the structures again in a triple-zeta basis on every atom moved 21 smaller cases' barriers by 1.2 kJ/mol (1.4%) on average, and by at most 4. The forces leave out the grid's response. Adding it, on a finer grid, moved 34 structures' free energies by 0.3 kJ/mol on average (0.4% of a typical barrier), and by at most 3.", "separate_reactants": {"about": "The zero of every level is the cluster alone at 1 mol/L, and the etchant together with its waters at 1 mol/L, each in the continuum.", "cluster": {"centre": "Ge2", "centre's_charge": 0.67, "centre's_neighbours": [{"atoms": "Ge2–H5", "group": "H, which leaves", "length_ang": 1.544, "bond_order": 0.93, "charge": -0.11}, {"atoms": "Ge2–O1", "group": "OH", "length_ang": 1.836, "bond_order": 0.74, "charge": -0.9, "hydrogen_bonds_accepted": 0, "angle_from_the_leaving_atom": 107}, {"atoms": "Ge2–Si3", "group": "SiH₃", "length_ang": 2.39, "bond_order": 0.98, "charge": 0.43, "angle_from_the_leaving_atom": 114}, {"atoms": "Ge2–H6", "group": "H", "length_ang": 1.544, "bond_order": 0.93, "charge": -0.11, "angle_from_the_leaving_atom": 109}], "highest_filled_eV": -10.157, "lowest_empty_eV": 1.017}, "etchant_with_its_waters": {"molecules": "OH⁻ + 3 H₂O", "highest_filled_eV": -9.85}}, "mechanism": "associative: the centre takes a new group, and the bond breaks afterwards", "lowest_path_found": [{"point": "the reactants' complex", "molecules": "GeSiH₅O⁻ + 4 H₂O", "free_energy_at_25_C_kJ_per_mol": {"ωB97M-V": 15.4, "PBE0-D3(BJ)": 9.8, "r²SCAN-D4": 5.5, "LC-ωPBE-D3(BJ)": 16.5, "CCSD(T)": 12.0, "ωB97M-V in C-PCM": 9.2}, "energy_without_thermal_terms_by_ωB97M-V_kJ_per_mol": -44.4, "centre": "Ge2", "centre's_charge": 0.64, "centre's_neighbours": [{"atoms": "Ge2–H4", "group": "H, which leaves", "length_ang": 1.554, "bond_order": 0.92, "charge": -0.13}, {"atoms": "Ge2–O1", "group": "O", "length_ang": 1.782, "bond_order": 0.87, "charge": -0.96, "hydrogen_bonds_accepted": 3, "angle_from_the_leaving_atom": 110}, {"atoms": "Ge2–Si3", "group": "SiH₃", "length_ang": 2.401, "bond_order": 0.96, "charge": 0.38, "angle_from_the_leaving_atom": 111}, {"atoms": "Ge2–H10", "group": "H", "length_ang": 1.554, "bond_order": 0.92, "charge": -0.13, "angle_from_the_leaving_atom": 107}], "imaginary_modes_counted_as_real_per_cm": ["12i"]}, {"point": "saddle 1", "what": "Between the two ends of its descents, Ge2–O5 forms and H20 moves from O5 to O8.", "unstable_mode_per_cm": "769i", "that_mode_mostly_changes": ["O8–H20", "O5–H20"], "free_energy_at_25_C_kJ_per_mol": {"ωB97M-V": 40.1, "PBE0-D3(BJ)": 41.4, "r²SCAN-D4": 33.4, "LC-ωPBE-D3(BJ)": 44.5, "CCSD(T)": 50.0, "ωB97M-V in C-PCM": 36.7}, "energy_without_thermal_terms_by_ωB97M-V_kJ_per_mol": -19.2, "centre": "Ge2", "centre's_charge": 0.64, "centre's_neighbours": [{"atoms": "Ge2–H4", "group": "H, which leaves", "length_ang": 1.54, "bond_order": 0.94, "charge": -0.1}, {"atoms": "Ge2–O1", "group": "OH", "length_ang": 1.919, "bond_order": 0.58, "charge": -0.91, "hydrogen_bonds_accepted": 1, "angle_from_the_leaving_atom": 101}, {"atoms": "Ge2–Si3", "group": "SiH₃", "length_ang": 2.386, "bond_order": 0.97, "charge": 0.4, "angle_from_the_leaving_atom": 117}, {"atoms": "Ge2–O5", "group": "OH₂", "length_ang": 2.428, "bond_order": 0.21, "charge": -0.87, "hydrogen_bonds_accepted": 0, "angle_from_the_leaving_atom": 85}, {"atoms": "Ge2–H10", "group": "H", "length_ang": 1.53, "bond_order": 0.94, "charge": -0.1, "angle_from_the_leaving_atom": 115}], "other_changing_bonds": [{"atoms": "O5–H20", "length_ang": 1.179, "bond_order": 0.47}, {"atoms": "O8–H20", "length_ang": 1.254, "bond_order": 0.4}]}, {"point": "intermediate 1", "what": "an adduct", "molecules": "GeSiH₇O₂⁻ + 3 H₂O", "free_energy_at_25_C_kJ_per_mol": {"ωB97M-V": 32.0, "PBE0-D3(BJ)": 35.9, "r²SCAN-D4": 29.6, "LC-ωPBE-D3(BJ)": 39.3, "CCSD(T)": 42.3, "ωB97M-V in C-PCM": 25.8}, "energy_without_thermal_terms_by_ωB97M-V_kJ_per_mol": -39.6, "centre": "Ge2", "centre's_charge": 0.65, "centre's_neighbours": [{"atoms": "Ge2–H4", "group": "H, which leaves", "length_ang": 1.537, "bond_order": 0.93, "charge": -0.12}, {"atoms": "Ge2–O1", "group": "OH", "length_ang": 2.052, "bond_order": 0.43, "charge": -0.93, "hydrogen_bonds_accepted": 1, "angle_from_the_leaving_atom": 86}, {"atoms": "Ge2–Si3", "group": "SiH₃", "length_ang": 2.393, "bond_order": 0.96, "charge": 0.37, "angle_from_the_leaving_atom": 124}, {"atoms": "Ge2–O5", "group": "OH", "length_ang": 2.063, "bond_order": 0.42, "charge": -0.93, "hydrogen_bonds_accepted": 1, "angle_from_the_leaving_atom": 86}, {"atoms": "Ge2–H10", "group": "H", "length_ang": 1.544, "bond_order": 0.92, "charge": -0.12, "angle_from_the_leaving_atom": 118}]}, {"point": "held point 1", "what": "No clearly lower saddle was found for this part, in which Ge2–H4 breaks. So B3LYP-D4 held that bond at a series of lengths, and relaxed each structure from its neighbour, starting from an arrangement that the learned potential had searched for. This is that scan's highest point.", "scan's_lengths_ang": [1.66, 1.8, 1.96, 2.12, 2.29, 2.45, 2.61, 2.77, 2.93, 3.09, 3.25], "scan's_B3LYP-D4_energies_above_a_minimum_with_the_bond_whole_kJ_per_mol": [67.8, 68.4, 71.3, 75.9, 78.8, 80.5, 81.6, 82.4, 83.1, 83.8, 84.4], "free_energy_at_25_C_kJ_per_mol": {"ωB97M-V": 95.5, "PBE0-D3(BJ)": 95.6, "r²SCAN-D4": 88.8, "LC-ωPBE-D3(BJ)": 103.9, "CCSD(T)": 108.2, "ωB97M-V in C-PCM": 90.8}, "energy_without_thermal_terms_by_ωB97M-V_kJ_per_mol": 35.7, "centre": "Ge2", "centre's_charge": 1.0, "centre's_neighbours": [{"atoms": "Ge2–H4", "group": "H, which leaves", "length_ang": 3.249, "bond_order": 0.04, "charge": -0.58}, {"atoms": "Ge2–O1", "group": "OH", "length_ang": 1.82, "bond_order": 0.73, "charge": -0.88, "hydrogen_bonds_accepted": 1, "angle_from_the_leaving_atom": 81}, {"atoms": "Ge2–Si3", "group": "SiH₃", "length_ang": 2.4, "bond_order": 0.94, "charge": 0.4, "angle_from_the_leaving_atom": 67}, {"atoms": "Ge2–O5", "group": "OH", "length_ang": 1.824, "bond_order": 0.74, "charge": -0.89, "hydrogen_bonds_accepted": 0, "angle_from_the_leaving_atom": 177}, {"atoms": "Ge2–H10", "group": "H", "length_ang": 1.537, "bond_order": 0.91, "charge": -0.11, "angle_from_the_leaving_atom": 78}]}, {"point": "intermediate 2", "what": "an intermediate with the bond broken and a new group on the centre", "molecules": "GeSiH₆O₂ + H⁻ + 3 H₂O", "free_energy_at_25_C_kJ_per_mol": {"ωB97M-V": 87.1, "PBE0-D3(BJ)": 82.3, "r²SCAN-D4": 75.4, "LC-ωPBE-D3(BJ)": 93.7, "CCSD(T)": 96.0, "ωB97M-V in C-PCM": 82.8}, "energy_without_thermal_terms_by_ωB97M-V_kJ_per_mol": 25.0, "centre": "Ge2", "centre's_charge": 1.01, "centre's_neighbours": [{"atoms": "Ge2–H4", "group": "H, which leaves", "length_ang": 3.472, "bond_order": 0, "charge": -0.54}, {"atoms": "Ge2–O1", "group": "OH", "length_ang": 1.816, "bond_order": 0.76, "charge": -0.91, "hydrogen_bonds_accepted": 0, "angle_from_the_leaving_atom": 86}, {"atoms": "Ge2–Si3", "group": "SiH₃", "length_ang": 2.4, "bond_order": 0.93, "charge": 0.38, "angle_from_the_leaving_atom": 83}, {"atoms": "Ge2–O5", "group": "OH", "length_ang": 1.816, "bond_order": 0.75, "charge": -0.89, "hydrogen_bonds_accepted": 1, "angle_from_the_leaving_atom": 43}, {"atoms": "Ge2–H10", "group": "H", "length_ang": 1.536, "bond_order": 0.93, "charge": -0.09, "angle_from_the_leaving_atom": 148}]}, {"point": "saddle 2", "what": "Between the two ends of its descents, H14 moves from O5 to H4.", "unstable_mode_per_cm": "1206i", "that_mode_mostly_changes": ["H4–H14", "O5–H14"], "free_energy_at_25_C_kJ_per_mol": {"ωB97M-V": 92.7, "PBE0-D3(BJ)": 86.7, "r²SCAN-D4": 74.7, "LC-ωPBE-D3(BJ)": 99.8, "CCSD(T)": 99.8, "ωB97M-V in C-PCM": 83.3}, "energy_without_thermal_terms_by_ωB97M-V_kJ_per_mol": 37.6, "centre": "Ge2", "centre's_charge": 0.98, "centre's_neighbours": [{"atoms": "Ge2–H4", "group": "H, which leaves", "length_ang": 3.333, "bond_order": 0, "charge": -0.49}, {"atoms": "Ge2–O1", "group": "OH", "length_ang": 1.835, "bond_order": 0.71, "charge": -0.88, "hydrogen_bonds_accepted": 1, "angle_from_the_leaving_atom": 90}, {"atoms": "Ge2–Si3", "group": "SiH₃", "length_ang": 2.4, "bond_order": 0.94, "charge": 0.39, "angle_from_the_leaving_atom": 83}, {"atoms": "Ge2–O5", "group": "OH", "length_ang": 1.791, "bond_order": 0.83, "charge": -0.92, "hydrogen_bonds_accepted": 1, "angle_from_the_leaving_atom": 40}, {"atoms": "Ge2–H10", "group": "H", "length_ang": 1.539, "bond_order": 0.93, "charge": -0.1, "angle_from_the_leaving_atom": 148}], "other_changing_bonds": [{"atoms": "H4–H14", "length_ang": 1.097, "bond_order": 0.43}, {"atoms": "O5–H14", "length_ang": 1.167, "bond_order": 0.47}]}, {"point": "the products' complex", "molecules": "GeSiH₅O₂⁻ + H₂ + 3 H₂O", "free_energy_at_25_C_kJ_per_mol": {"ωB97M-V": 7.2, "PBE0-D3(BJ)": 10.5, "r²SCAN-D4": -1.8, "LC-ωPBE-D3(BJ)": 13.3, "CCSD(T)": 4.0, "ωB97M-V in C-PCM": 7.2}, "energy_without_thermal_terms_by_ωB97M-V_kJ_per_mol": -40.1, "centre": "Ge2", "centre's_charge": 0.98, "centre's_neighbours": [{"atoms": "Ge2–H4", "group": "H₂, which leaves", "length_ang": 3.823, "bond_order": 0, "charge": 0.0}, {"atoms": "Ge2–O1", "group": "OH", "length_ang": 1.859, "bond_order": 0.66, "charge": -0.87, "hydrogen_bonds_accepted": 1}, {"atoms": "Ge2–Si3", "group": "SiH₃", "length_ang": 2.405, "bond_order": 0.93, "charge": 0.37}, {"atoms": "Ge2–O5", "group": "O", "length_ang": 1.752, "bond_order": 0.96, "charge": -1.03, "hydrogen_bonds_accepted": 2}, {"atoms": "Ge2–H10", "group": "H", "length_ang": 1.549, "bond_order": 0.89, "charge": -0.13}]}], "barrier": {"at_25_C_kJ_per_mol": {"ωB97M-V": 95.5, "PBE0-D3(BJ)": 95.6, "r²SCAN-D4": 88.8, "LC-ωPBE-D3(BJ)": 103.9, "CCSD(T)": 108.2, "ωB97M-V in C-PCM": 90.8}, "range_over_the_methods_kJ_per_mol": 19.4, "that_range_as_percent_of_ωB97M-V's_barrier": 20, "by_ωB97M-V_it_runs": "from the separate reactants to held point 1", "its_parts_by_ωB97M-V_kJ_per_mol": {"energy_in_a_vacuum": 5.6, "the_continuum": 30.1, "zero_point_energy": 4.8, "thermal_enthalpy": -3.0, "minus_T_times_entropy": 58.0}, "the_same_rise_by_the_structures'_B3LYP-D4_kJ_per_mol": 112.6}, "rates": [{"celsius": 25, "barrier_by_ωB97M-V_kJ_per_mol": 95.5, "log10_of_the_rate_per_second_with_1_mol_per_L_of_etchant": {"ωB97M-V": -3.9, "PBE0-D3(BJ)": -4.0, "r²SCAN-D4": -2.8, "LC-ωPBE-D3(BJ)": -5.4, "CCSD(T)": -6.2, "ωB97M-V in C-PCM": -3.1}, "log10_of_the_dilute_rate_constant_from_the_separate_reactants_by_ωB97M-V_L_per_mol_s": -3.9}, {"celsius": 80, "barrier_by_ωB97M-V_kJ_per_mol": 106.0, "log10_of_the_rate_per_second_with_1_mol_per_L_of_etchant": {"ωB97M-V": -2.8, "PBE0-D3(BJ)": -2.8, "r²SCAN-D4": -1.8, "LC-ωPBE-D3(BJ)": -4.0, "CCSD(T)": -4.7, "ωB97M-V in C-PCM": -2.1}}], "another_path": {"mechanism": "associative: the centre takes a new group, and the bond breaks afterwards", "points": ["the reactants' complex", "saddle 1", "intermediate 1", {"point": "saddle 3", "what": "Between the two ends of its descents, Ge2–H4 breaks, H9 moves from O1 to O7 and H17 moves from O7 to H4.", "unstable_mode_per_cm": "1130i", "that_mode_mostly_changes": ["O7–H17", "H4–H17"], "free_energy_at_25_C_kJ_per_mol": {"ωB97M-V": 109.2, "PBE0-D3(BJ)": 103.6, "r²SCAN-D4": 91.5, "LC-ωPBE-D3(BJ)": 115.9, "CCSD(T)": 122.1, "ωB97M-V in C-PCM": 103.8}, "energy_without_thermal_terms_by_ωB97M-V_kJ_per_mol": 50.6, "centre": "Ge2", "centre's_charge": 0.93, "centre's_neighbours": [{"atoms": "Ge2–H4", "group": "H₂, which leaves", "length_ang": 2.279, "bond_order": 0.17, "charge": -0.35}, {"atoms": "Ge2–O1", "group": "OH", "length_ang": 1.829, "bond_order": 0.72, "charge": -0.88, "hydrogen_bonds_accepted": 1, "angle_from_the_leaving_atom": 84}, {"atoms": "Ge2–Si3", "group": "SiH₃", "length_ang": 2.378, "bond_order": 0.95, "charge": 0.41, "angle_from_the_leaving_atom": 73}, {"atoms": "Ge2–O5", "group": "OH", "length_ang": 1.872, "bond_order": 0.64, "charge": -0.88, "hydrogen_bonds_accepted": 1, "angle_from_the_leaving_atom": 176}, {"atoms": "Ge2–H10", "group": "H", "length_ang": 1.539, "bond_order": 0.9, "charge": -0.11, "angle_from_the_leaving_atom": 81}], "other_changing_bonds": [{"atoms": "H4–H17", "length_ang": 1.015, "bond_order": 0.49}, {"atoms": "O7–H17", "length_ang": 1.245, "bond_order": 0.4}]}, "the products' complex"], "barrier_at_25_C_kJ_per_mol": {"ωB97M-V": 109.2, "PBE0-D3(BJ)": 103.6, "r²SCAN-D4": 91.5, "LC-ωPBE-D3(BJ)": 115.9, "CCSD(T)": 122.1, "ωB97M-V in C-PCM": 103.8}}, "net_reaction": {"about": "That bond's reaction with the neutral reagent, between separate molecules in the continuum with no explicit water, each at 1 mol/L but for water, which is pure. Against eight measured equilibria, ωB97M-V's net reactions are 28 kJ/mol (109%) too favourable for the four in which HF replaces a borate's OH, and 6 (47%) off on average for the rest.", "smiles": "O + [OH][GeH2][SiH3] >> [H][H] + [OH][GeH]([OH])[SiH3]", "free_energy_at_25_C_kJ_per_mol": {"ωB97M-V": -17.8, "PBE0-D3(BJ)": -11.5, "r²SCAN-D4": -22.9, "LC-ωPBE-D3(BJ)": -13.7, "CCSD(T)": -15.1, "ωB97M-V in C-PCM": -22.2}, "energy_without_thermal_terms_by_ωB97M-V_kJ_per_mol": -5.4}, "other_saddles_or_held_points": {"about": "These are the structures' own B3LYP-D4 energies, with no thermal terms, above the reactants' complex. None is on the paths above.", "list": [{"between": ["the reactants' complex", "intermediate 2"], "is_a_saddle": false, "energy_kJ_per_mol": 117.1, "changing_bonds_ang": ["Ge–H 3.11"]}]}, "starts_in_the_search": 8739, "doubts": ["Some of these results are doubtful; see the notes after them."], "series": ["Ge(SiH₃)–H, with H or OH on the centre, in which what changes is the number of OH groups on the centre", "GeH(SiH₃)(OH)–H with each etchant"], "structures_ang": {"the separate cluster": ["O 0.934 -1.454 -1.025", "Ge 0.444 0.295 -0.756", "Si -0.856 0.219 1.249", "H 1.469 -1.551 -1.828", "H -0.347 0.748 -2.002", "H 1.740 1.126 -0.638", "H -2.026 -0.675 1.054", "H -1.332 1.587 1.578", "H -0.026 -0.295 2.367"], "the reactants' complex": ["O -0.411 -0.515 0.752", "Ge 0.457 -1.731 -0.219", "Si 1.344 -0.675 -2.185", "H -0.514 -2.880 -0.607", "O 1.135 1.500 1.315", "O -1.455 -1.297 3.011", "O -2.102 0.864 -0.664", "O -0.135 2.859 -0.783", "H 0.535 0.695 1.137", "H 1.599 -2.355 0.630", "H 0.247 -0.093 -3.004", "H 2.276 0.423 -1.812", "H 2.089 -1.644 -3.034", "H 0.875 1.825 2.189", "H -1.029 -1.010 2.135", "H -0.720 -1.342 3.639", "H -1.464 0.284 -0.118", "H -2.234 0.381 -1.492", "H -0.880 2.220 -0.856", "H 0.388 2.491 -0.035"], "saddle 1": ["O 0.532 -1.277 -2.400", "Ge -0.502 0.068 -1.504", "Si 1.211 1.384 -0.492", "H -1.249 0.706 -2.690", "O -1.929 1.477 -0.135", "O -0.143 -1.657 1.923", "O 1.663 -2.399 -0.107", "O -1.575 0.551 2.085", "H 1.201 -0.888 -2.983", "H -1.316 -0.951 -0.703", "H 1.325 1.105 0.961", "H 0.913 2.830 -0.670", "H 2.530 1.103 -1.124", "H -1.726 2.423 -0.132", "H -0.671 -0.795 1.990", "H 0.234 -1.792 2.805", "H 1.307 -2.058 -0.961", "H 1.021 -2.098 0.574", "H -1.076 1.197 2.606", "H -1.749 1.072 0.957"], "intermediate 1": ["O -1.099 -0.949 2.094", "Ge -1.351 -0.639 0.082", "Si 0.752 -1.637 -0.473", "H -1.518 0.847 0.439", "O -1.592 -0.033 -1.876", "O 1.317 2.429 0.411", "O 0.306 1.766 -2.137", "O 1.015 0.568 2.501", "H -0.929 -1.884 2.286", "H -2.620 -1.519 0.032", "H 0.633 -2.424 -1.733", "H 1.797 -0.603 -0.696", "H 1.245 -2.556 0.590", "H -1.524 -0.775 -2.495", "H 0.928 2.123 -0.437", "H 1.162 1.713 1.067", "H -0.105 2.560 -2.508", "H -0.435 1.080 -2.094", "H 0.227 -0.056 2.396", "H 1.791 -0.010 2.552"], "held point 1": ["O 0.208 -1.029 -1.283", "Ge -0.967 0.348 -1.094", "Si -2.531 -0.020 0.689", "H 0.417 0.454 1.844", "O -1.805 0.353 -2.713", "O 2.452 1.500 0.930", "O 0.909 -1.852 1.232", "O 2.772 0.126 -1.487", "H 0.428 -1.437 -0.406", "H -0.183 1.669 -1.154", "H -2.592 1.177 1.560", "H -3.870 -0.235 0.075", "H -2.165 -1.223 1.470", "H -2.451 -0.367 -2.796", "H 2.221 2.431 0.789", "H 1.603 1.084 1.311", "H 0.701 -0.898 1.544", "H 0.247 -2.404 1.676", "H 1.898 -0.321 -1.535", "H 2.708 0.645 -0.652"], "intermediate 2": ["O -2.334 0.999 1.393", "Ge -1.906 0.009 -0.067", "Si -0.549 1.297 -1.571", "H 1.128 -0.598 1.508", "O -0.990 -1.438 0.537", "O 2.565 -1.018 -0.482", "O 0.500 -2.612 -1.553", "O 0.186 1.509 2.435", "H -1.495 1.296 1.824", "H -3.245 -0.539 -0.583", "H 0.684 1.736 -0.874", "H -1.313 2.489 -2.018", "H -0.188 0.476 -2.753", "H -0.116 -1.127 0.953", "H 2.675 -0.159 -0.918", "H 2.003 -0.816 0.334", "H 1.298 -2.091 -1.313", "H -0.149 -2.308 -0.881", "H 0.640 2.229 1.971", "H 0.603 0.666 2.059"], "saddle 2": ["O 0.231 0.985 1.242", "Ge 1.304 -0.087 0.210", "Si 1.627 -2.161 1.373", "H -1.390 -1.639 -0.992", "O 0.444 -0.357 -1.338", "O -0.297 3.301 -0.210", "O -0.336 1.850 -2.626", "O -2.149 -0.445 1.117", "H -0.647 0.540 1.333", "H 2.541 0.789 -0.057", "H 2.272 -3.151 0.473", "H 0.311 -2.685 1.816", "H 2.492 -1.949 2.562", "H -0.498 -1.025 -1.169", "H -0.351 2.892 -1.103", "H -0.115 2.528 0.373", "H -0.059 1.005 -2.166", "H -1.242 1.684 -2.927", "H -1.885 -0.950 0.293", "H -2.254 -1.127 1.797"], "the products' complex": ["O 1.332 -0.470 1.045", "Ge -0.519 -0.357 1.182", "Si -1.390 -2.529 0.630", "H 1.300 -1.686 -1.907", "O -1.106 0.883 0.094", "O 0.004 3.217 0.195", "O -1.365 0.060 -2.375", "O 2.326 2.129 1.303", "H 1.560 2.605 0.908", "H -0.645 0.060 2.669", "H -0.842 -2.973 -0.678", "H -1.014 -3.527 1.665", "H -2.872 -2.480 0.534", "H 1.688 -1.060 -2.105", "H -0.444 2.298 0.145", "H 1.597 -0.800 0.171", "H -1.255 0.375 -1.417", "H -0.544 -0.417 -2.565", "H 0.132 3.487 -0.726", "H 2.056 1.185 1.235"], "saddle 3": ["O 1.222 -0.435 -0.605", "Ge 0.602 -0.169 1.094", "Si -1.753 0.114 1.275", "H -0.324 -2.234 0.832", "O 1.229 1.585 1.285", "O 0.005 3.207 -0.593", "O 0.531 -2.973 -1.121", "O -0.223 1.032 -2.379", "H 1.074 -1.382 -0.886", "H 1.449 -0.942 2.121", "H -2.368 -0.295 -0.012", "H -2.258 -0.750 2.370", "H -2.140 1.523 1.562", "H 2.198 1.626 1.265", "H -0.150 2.530 -1.286", "H 0.299 0.460 -1.755", "H 0.038 -2.631 -0.030", "H 1.208 -3.620 -0.872", "H 0.476 2.698 0.109", "H -1.115 0.654 -2.373"]}, "notes_on_the_results": {"doubts": ["The highest point of the climb is held point 1, and no saddle, so the barrier is only a rough one."]}, "run_times": ["search by a learned potential (OrbMol-v2) plus a model of solvation, 4 runs (11 to 20 atoms): 147 to 1,617 s each on 16 vCPUs (AMD EPYC).", "convergence of saddles, with the descents to their ends, by B3LYP-D4 in C-PCM water, in PySCF, 6 runs (20 atoms): 299 to 547 s each on 8 vCPUs (AMD EPYC, Intel Xeon).", "relaxation of the lowest candidates by B3LYP-D4 in C-PCM water, in PySCF, 4 runs (20 atoms): 192 to 295 s each on 8 vCPUs (AMD EPYC).", "vibrations by B3LYP-D4 in C-PCM water, in PySCF, 9 runs (20 atoms): 255 to 454 s each on 16 vCPUs (AMD EPYC, Intel Xeon).", "def2-TZVPD single points in PySCF, in four functionals in SMD water, and in ωB97M-V also in C-PCM and a vacuum, 18 runs (2 to 20 atoms): 5 to 409 s each on 4 vCPUs (AMD EPYC, Intel Xeon).", "relaxed scan of a bond by B3LYP-D4 in C-PCM water, in PySCF (20 atoms): 459 s on 8 vCPUs (AMD EPYC).", "search by a learned potential (OrbMol-v2) plus a model of solvation, 4 runs (2 to 10 atoms): 10 to 291 s each on 4 vCPUs (AMD EPYC).", "relaxation of the lowest candidates by B3LYP-D4 in C-PCM water, in PySCF, 5 runs (2 to 11 atoms): 12 to 108 s each on 4 vCPUs (AMD EPYC).", "vibrations by B3LYP-D4 in C-PCM water, in PySCF, 5 runs (2 to 11 atoms): 4 to 132 s each on 4 vCPUs (AMD EPYC, Intel Xeon)."]}